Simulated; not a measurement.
{"formula": "Sr2LaPtO6", "space_group": "P2_1/c", "property": "orbital make-up of the electronic states", "method": {"name": "r²SCAN, with Löwdin's projections of the states", "program": "our DFT code", "known_error": "In our tests on 61 crystals, our DFT code and VASP agreed within 0.05 eV on a centre and 1 point on a share nine times in ten, but another choice of orbitals often changes a share by 10 to 60% of itself, and typically moves a centre by 0.1 eV, or by 0.3 for an early metal's d and 0.7 for a metal's p."}, "notes": ["Our DFT code projects the states on free atoms' orbitals, made orthogonal by Löwdin's method, and our own script averages over energy, so counts and shares are approximate.", "A shell's centre is the mean energy of the middle 80% of its filled states, over all its element's atoms, and its marks are the means around their 10% and 90% points. Its count includes its share of the bonds, so a formally empty shell has one too.", "What a shell has below the lowest energy that is counted, as in the 2s bands of N, O and F, is left out, so its count can be short.", "Energies are from the Fermi level, and states are counted down to −12 eV. A shell may have gaps between its marks, so its centre is a mean and needn't be a level. Weight in a distant band can pull a mark far out, and the centre too.", "Densities of states are of both spins, and are converged to about 5%, except beside narrow peaks and in dips. Those at the Fermi level are averaged over about 0.1 eV, so beside a steep edge they take in its tail.", "The rest of the states lies in shells that aren't named, such as most elements' outer s, or in no orbital, as between the atoms. Most metals' empty p shells aren't projected on, so their neighbours' counts and shares take in part of that weight.", "The empty d shell of Sr is projected on for the shares, and not for the counts.", "The d shells of Sr and La are wide enough to take in part of the neighbours' states, so their weight in the filled states and at the Fermi level can be too high.", "The f shell of La is empty in the free atom, so its count is mixed in from other states, and its weight in the filled states and at the Fermi level depends much on the projection.", "These states are calculated without spin–orbit coupling, which would split Pt 5d.", "The remaining notes are on the crystal's structure and ground state.", "Without a U, r²SCAN can turn an insulating oxide or halide with moments into a metal.", "The magnetic orders were compared without spin–orbit coupling, which is strong on Pt, and can change which is lowest.", "r²SCAN can give a metal moments that are too large, or that the real one lacks, and can choose the wrong order."], "structure": {"cell": {"a": 5.9, "b": 6.006, "c": 10.135, "beta": 124.49}, "sites": [["Sr", "4e", 0.2683, 0.0459, 0.7514], ["La", "2a", 0, 0, 0], ["Pt", "2d", 0.5, 0, 0.5], ["O", "4e", 0.1827, 0.0294, 0.2752], ["O", "4e", 0.2816, 0.6951, 0.0496], ["O", "4e", 0.3689, 0.2333, 0.0537]], "relaxed_in": "r²SCAN", "starting_structure": "a calculated one from the Alexandria database"}, "values": {"filled_shells": {"La 5d": {"electrons_per_atom": 1.3, "centre_eV": -2.94, "lower_mark_eV": -5.7, "upper_mark_eV": -1.1}, "La 4f": {"electrons_per_atom": 0.3, "centre_eV": -1.91, "lower_mark_eV": -4.4, "upper_mark_eV": -0.5}, "Pt 5d": {"electrons_per_atom": 7.3, "centre_eV": -4.31, "lower_mark_eV": -5.9, "upper_mark_eV": -0.3}, "O 2p": {"electrons_per_atom": 4.9, "centre_eV": -2.49, "lower_mark_eV": -5.4, "upper_mark_eV": -0.9}}, "states_at_the_fermi_level_per_eV_per_atom": 0.36, "mean_states_per_eV_per_atom_in_ranges_from_the_fermi_level": {"−1.5 to 0 eV": 0.69, "−0.3 to 0 eV": 0.5, "0 to 0.3 eV": 0.34, "0 to 1.5 eV": 0.067}, "shares_at_the_fermi_level_percent": {"O 2p": 53, "Pt 5d": 39, "Sr 4d": 3, "La 4f": 1, "La 5d": 1, "the rest": 3}, "states_at_the_fermi_level_per_eV_per_atom_of_its_element": {"Sr 4d": 0.06, "La 5d": 0.029, "La 4f": 0.036, "Pt 5d": 1.41, "O 2p": 0.32}}, "ground_state": {"method": "r²SCAN", "program": "our DFT code", "energy_above_hull_meV_per_atom": 41, "magnetic_order": "ferromagnetic"}, "notes_on_the_results": {"notes": ["Within 1.5 eV of the Fermi level the density of states, per eV and atom and averaged over about 0.1 eV, is highest (1.42) at −1.45 eV. It stays above half of that from −2.53 to −1.18 eV, which reaches beyond those 1.5 eV. Within 1.5 eV of the Fermi level it is lowest (0.000) at +1.45 eV.", "The remaining notes are on the crystal's structure and ground state.", "Spin–orbit coupling takes the ground state's density of states at the Fermi level from 0.36 to 0.50 per eV per atom.", "Spin–orbit coupling takes the ground state's largest spin moment from 0.35 to 0.21 μB."]}, "run_times": {"this_property": ["Our DFT code, r²SCAN single point with density of states, 2 runs (20 atoms, 180 k-points, 968-point k-mesh for the density of states, spin-polarised): 2.1 min each on 16 vCPUs (AMD EPYC).", "Of these, the runs added for the analysis of the shells (methods run: r²SCAN) used 34 vCPU-minutes.", "Of these, the runs added for the analysis of the Fermi level (methods run: r²SCAN) used 34 vCPU-minutes.", "A calculation may also rest on runs that weren't added for it."]}}